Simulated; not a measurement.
{"formula": "La4MgMn3O12", "space_group": "P-1", "property": "magnetic ground state among collinear orders", "method": {"name": "r²SCAN+U (U = 1.7 eV on Mn)", "program": "dft", "known_error": "On oxides and halides with a U in our tests, it told rightly whether a magnet has a net moment or is an antiferromagnet in 158 of 184, missed measured ordered moments by 0.3 μB on average, and gave an order to 10 of 11 that really have none. Its competing phases and elements may have used one too. Put on one zero, their energies agreed within 0.13 meV per atom in nine of ten, but about one magnetic run in fifty ended in another state."}, "notes": ["The moments are spins alone, and a site's is that within a sphere whose radius is about 0.4 of its atom's shortest bond.", "A label such as Mn1 counts that element's sites, in the structure's order.", "The polarisation is averaged over about 0.1 eV."], "caution": "Some of these results are doubtful; see the notes after them.", "structure": {"cell": {"a": 5.533, "b": 5.519, "c": 7.811, "alpha": 90.22, "beta": 90.02, "gamma": 90.09}, "sites": [["La", "2i", 0.0095, 0.4744, 0.7525], ["La", "2i", 0.4977, 0.9762, 0.7525], ["Mg", "1a", 0, 0, 0], ["Mn", "1b", 0, 0, 0.5], ["Mn", "1e", 0.5, 0.5, 0], ["Mn", "1h", 0.5, 0.5, 0.5], ["O", "2i", 0.0662, 0.9891, 0.2603], ["O", "2i", 0.2269, 0.7194, 0.5394], ["O", "2i", 0.233, 0.7153, 0.9648], ["O", "2i", 0.2805, 0.2244, 0.5388], ["O", "2i", 0.286, 0.2302, 0.9646], ["O", "2i", 0.4282, 0.4898, 0.2548]], "relaxed_in": "r²SCAN+U (U = 1.7 eV on Mn)", "starting_structure": "a guess, made by putting other elements into another crystal's structure, and relaxing or resizing it with learned potentials"}, "values": {"magnetic_order": "ferromagnetic", "kind_of_order_is_decided_in_this_method": true, "net_moment_μB_per_formula_unit": 11.0, "magnetisation_T": 0.54, "site_moments_μB": {"Mn1": 3.22, "Mn2": 3.05, "Mn3": 3.28}, "spin_polarisation_at_fermi_level_percent": 100, "whole_band_gap_of_the_insulating_spin_eV": 3.9, "list_of_orders": [{"order": "parallel spins", "energy_meV_per_magnetic_atom": 0}, {"order": "spins opposed in none of the Mn2–Mn3 pairs at 3.91 Å, 1/4 of the Mn1–Mn3 pairs at 3.91 Å and half of the Mn2–Mn3 pairs at 6.75 Å", "energy_meV_per_magnetic_atom": 34}, {"order": "spins opposed in half of the Mn2–Mn3 pairs at 3.91 Å, none of the Mn1–Mn3 pairs at 3.91 Å and half of the Mn2–Mn3 pairs at 6.75 Å", "energy_meV_per_magnetic_atom": 39}, {"order": "spins opposed in all of the Mn2–Mn3 pairs at 3.91 Å, all of the Mn1–Mn3 pairs at 3.91 Å and all of the Mn2–Mn3 pairs at 6.75 Å", "energy_meV_per_magnetic_atom": 241}]}, "ground_state": {"method": "r²SCAN+U", "program": "dft", "energy_above_hull_meV_per_atom": 2}, "notes_on_the_results": {"notes": ["By their coarse meshes of k-points, the list's energies can be several meV off.", "The pairs that O bridges at over 140° are Mn–O–Mn at 3.91 Å (157 to 158°).", "This is the lowest state found from 21 collinear starts. The list's distances and energies, per Mn, are from rougher runs with fewer k-points, on the structure relaxed from parallel spins. An order that turns over less often, as with two layers up and two down, lies closer to parallel spins, at +34 meV per Mn in the rougher runs, but isn't counted as the best other state. The list leaves out further states, from +57 up.", "The electrons with a U may settle in several states, and this is the lowest that a search found in this cell.", "It is a half-metal, with its gap in the minority spin.", "The crystal comes out as a metal with its U, which suits insulators: a U favours moments, and an order of charges or orbitals that would open a gap can be missed."]}}